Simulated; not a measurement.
{"formula": "Ni(C2H8N2)(C2O4)", "space_group": "C2/m", "property": "magnetic ground state among collinear orders", "method": {"name": "r²SCAN+rVV10", "program": "dft", "known_error": "On insulators without a U in our tests, it told rightly whether a magnet has a net moment or is an antiferromagnet in 124 of 135, missed measured ordered moments by 0.4 μB on average, and gave an order to 9 of 22 that really have none. Its competing phases and elements may have used one too. Put on one zero, their energies agreed within 0.13 meV per atom in nine of ten, but about one magnetic run in fifty ended in another state."}, "notes": ["The moments are spins alone, and a site's is that within a sphere whose radius is about 0.4 of its atom's shortest bond.", "Without a U, the gap in r²SCAN+rVV10 of a compound with moments on an open d shell can be several times too narrow."], "caution": "Some of these results are doubtful; see the notes after them.", "structure": {"cell": {"a": 7.516, "b": 8.234, "c": 5.368, "beta": 109.41}, "sites": [["N", "4i", 0.2968, 0, 0.1369], ["H", "8j", 0.1505, 0.3921, 0.1845], ["H", "8j", 0.1588, 0.4002, 0.746], ["Ni", "2a", 0, 0, 0], ["C", "4h", 0, 0.094, 0.5], ["C", "4i", 0.3931, 0, 0.9384], ["O", "8j", 0.0047, 0.1637, 0.2942]], "relaxed_in": "r²SCAN+rVV10", "starting_structure": "a measured one from the Crystallography Open Database"}, "values": {"magnetic_order": "antiferromagnetic", "kind_of_order_is_decided_in_this_method": true, "net_moment_μB_per_formula_unit": 0.0, "site_moments_μB": {"Ni": [1.64, -1.64], "O": [0.03, -0.03]}, "list_of_orders": [{"order": "the ground state's order (spins opposed in all of the Ni–Ni pairs at 5.37 Å and half at 5.57 Å)", "energy_meV_per_magnetic_atom": -17.1}, {"order": "spins opposed in all of the Ni–Ni pairs at 5.37 Å and all at 5.57 Å", "energy_meV_per_magnetic_atom": -15.9}, {"order": "spins opposed in all of the Ni–Ni pairs at 5.37 Å and none at 5.57 Å", "energy_meV_per_magnetic_atom": -15.6}, {"order": "spins opposed in none of the Ni–Ni pairs at 5.37 Å and half at 5.57 Å", "energy_meV_per_magnetic_atom": -1.6}, {"order": "parallel spins", "energy_meV_per_magnetic_atom": 0}]}, "ground_state": {"method": "r²SCAN+rVV10", "program": "dft", "energy_above_hull_meV_per_atom": 88}, "notes_on_the_results": {"notes": ["By their coarse meshes of k-points, the list's energies can be several meV off.", "Spins are opposed in all of the Ni–Ni pairs at 5.37 Å and in half at 5.57 Å. The spins form alternating (1 1 −1) layers, 4.3 Å apart.", "This is the lowest state found from seven collinear starts. The list's distances and energies, per Ni, are from rougher runs with fewer k-points, on the structure relaxed from parallel spins. With the two compared states relaxed and with the full k-points, this state lies 17.1 meV per Ni below parallel spins. The list leaves out further states, from −0.3 up."]}}